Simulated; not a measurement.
{"formula": "Bi2PoSe2", "space_group": "R3m", "property": "refractive index and optical absorption", "method": {"name": "r²SCAN+rVV10 by independent particles, moved to HSE06's gap, without excitons, local fields, phonons or spin–orbit coupling", "program": "dft", "known_error": "In our test on PbTe, whose gap spin–orbit coupling nearly closes, this method falsely made it a solar cell of 28% efficiency."}, "notes": ["Local fields would lower the index and the absorption most for light polarised perpendicular to its layers. In our tests on four layered semiconductors, that index less the one within the layers was 0.2 to 0.6 too high, so a large birefringence may be half the real one, and a small one many times too small or of the wrong sign. If p, d or f levels of Bi and Po form a band edge, spin–orbit coupling mixes them, which can brighten a weak or forbidden transition, though not one that parity forbids.", "The onsets share the error of HSE06's gap. In our tests on 56 compounds of Tl, Pb or Bi, HSE06 without spin–orbit coupling missed the measured gap by 0.5 eV on average, and was usually too wide.", "The remaining notes are on the crystal's structure and ground state.", "Rough estimates, from structures that learned potentials relaxed, put some other structures of this formula higher, and DFT didn't calculate them.", "Nearly all the compounds of Po from which the hull is built are copies of like elements' compounds, so a missing competing phase is likelier than usual.", "Without spin–orbit coupling, the gap in r²SCAN+rVV10 of a compound of Pb, Bi or Po can be far wider than the real one, as it is in PbTe and Bi₂Te₃.", "With spin–orbit coupling a gap in r²SCAN+rVV10 is usually too narrow, so it needn't be nearer the real one than the gap without."], "caution": "Some of these results are doubtful; see the notes after them.", "structure": {"cell": {"a": 4.258, "c": 29.902}, "sites": [["Bi", "3a", 0, 0, 0], ["Bi", "3a", 0, 0, 0.2078], ["Po", "3a", 0, 0, 0.3959], ["Se", "3a", 0, 0, 0.6017], ["Se", "3a", 0, 0, 0.8235]], "relaxed_in": "r²SCAN+rVV10", "starting_structure": "a guess, made by putting other elements into another crystal's structure, with its cell estimated from like compounds, by learned potentials and a fit to DFT's volumes"}, "values": {"refractive_index_at_long_wavelengths": 4.73, "electronic_permittivity": 22.3, "refractive_index_at_589_nm": 6.4, "refractive_index_at_589_nm_by_polarisation": {"across c": 6.59, "along c": 6.09}, "birefringence_at_long_wavelengths": 0.277, "birefringence_at_589_nm": 0.501, "abbe_number": null, "onset_of_direct_absorption_at_1_per_μm_eV": 0.89, "onset_above_band_gap_eV": 0.25, "onset_of_direct_absorption_at_10_per_μm_eV": 1.41, "direct_absorption_at_589_nm_per_μm": 56, "efficiency_of_an_ideal_solar_cell_0.5_μm_thick_by_direct_absorption_percent": 18.5}, "ground_state": {"method": "r²SCAN+rVV10", "program": "dft", "energy_above_hull_meV_per_atom": 0, "magnetic_order": "none"}, "notes_on_the_results": {"notes": ["Spin–orbit coupling takes much of HSE06's gap, so this spectrum, which lacks it, may be far from the real one.", "Every transition is moved up by 0.12 eV, which makes the least direct gap 0.65 eV, as in HSE06. That is also its band gap.", "The transition across r²SCAN+rVV10's least direct gap, at Γ, is weak: its Kane energy 2|p|²/m is 0.91 eV, as a mean over polarisations (0.00 across c and 2.7 along c). The first transition at that point whose mean Kane energy is 1 eV or more lies 0.57 eV higher.", "The polarisations' onsets lie close together: their spread, from where one reaches 1 per μm to where all do, is 0.05 eV.", "Up to 8 eV, the mean ε₂, smoothed by 0.1 eV, has a peak of 46 at 2.6 eV.", "Light of 589 nm lies above the direct gap, so the index there is the real part of a complex one, which we haven't tested and which can change fast with the wavelength. The mean index doesn't rise from 656 nm to 486, where it is 6.24 and 5.37, so it has no Abbe number.", "Sunlight (AM1.5G) offers 61.1 mA/cm² above the band gap of 0.65 eV, of which a film 500 nm thick on a mirror, with no reflection at its front, absorbs 54.1. With only the radiative loss of a perfect absorber with that gap, a film's efficiency would be 18.5%.", "Spin–orbit coupling, which is left out, leaves little or no band gap, and may move the onsets too. A solar cell's efficiency could be far from this one."]}, "run_times": {"this_property": ["HSE06 single point with band energies (5 atoms, 100 k-points, bands at 6 k-points): 59 s on 16 vCPUs (Intel Xeon).", "r²SCAN+rVV10 single point with independent-particle optics, 2 runs (5 atoms, 256 k-points): 50 s (1 k-point for the optics, 9 empty bands) and 12 min (28 empty bands, k·p interpolation between the k-points) on 4 vCPUs (Intel Xeon).", "Together these used 67 vCPU-minutes."]}}